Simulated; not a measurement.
{"material": "Hf₂Pd on AlP(110)", "family": "metallic compounds on III–V and II–VI semiconductors", "design": {"semiconductor": "AlP", "face": "(110)", "contact": "Hf2Pd"}, "name": "Hf₂Pd on AlP(110)", "semiconductor": "AlP", "semiconductor_face": "(110)", "contact": "Hf2Pd", "contact_structure": "relaxed from COD 1522586", "contact_space_group": "I4/mmm", "spin": "none, so any magnetic order is left out", "terminating_element": null, "segregated_element": null, "method": "Periodic cells of alternating semiconductor and contact, each with two interfaces and its own orientation of the contact, which takes the strain. The learned potential PET-MAD chose each cell's endings and arrangement. Our DFT code then relaxed all but the semiconductor's middle in r²SCAN (PAW, 480 eV). A barrier joins r²SCAN's Fermi level to the bulk's HSE06 band edges through the electrostatic potential in that middle, with spin–orbit coupling in the valence edge. It and the interface energy are means of the cell's two interfaces. The interface energy is against the bulk semiconductor and the strained contact, whose strain energy is the learned potential's, at the chemical potentials given, which are in the middle of any range that is left free, and against the pure element for any added atoms. That with no reservoir has each cell at the potentials that favour it least, of those that the two crystals allow. A relaxation has settled once its forces are under 0.12 eV/Å and the next step promises under 0.03 eV, or once they are under 0.35 eV/Å and two steps have gained under 0.03 eV.", "check_against_measurements": {"summary": "This method failed its comparison with measurements on such contacts. Against 47 published barriers of cleanly laid contacts on III–V crystals, nearly all pure metals and two on an antimony-covered face, it was 0.30 eV off (root mean square), and 0.19 eV too low on average. The difference between two contacts on one crystal was 0.22 eV off, which is worse than the 0.17 eV of predicting none, though the difference between two semiconductors under one metal did beat that. These compounds, the ordered alloys and interface energies are unchecked. So these values are this method's, and aren't known to be a real contact's.", "properties": {}}, "notes": ["every interface is clean and at 0 K; the search lets the outer 3 to 4 Å of each crystal mix, which for a reactive metal can take up most or all of the contact, as that may be only 11 Å thick", "the search is short and can miss the lowest arrangement, and the barriers have no image lowering or band bending", "the k-mesh is shifted to leave out the zone's centre, so states at a band's very edge aren't sampled; a negative barrier means that the Fermi level lies in the band, and its size is rough", "VASP supplied the band edges' small steps from the k-mesh to the true extrema, and the spin–orbit shift"], "caution": "Some of these results are doubtful; see the notes after them.", "electron_barrier_eV": 0.44, "hole_barrier_eV": 1.82, "hse06_band_gap_eV": 2.26, "interface_energy_J_per_m2": 0.39, "interface_energy_with_no_reservoir_J_per_m2": 1.02, "values_are": "means over the cells", "cells_without_a_result": 0, "barrier_standard_error_eV": 0.1, "barrier_standard_error_is": "from the 0.14 eV by which such a contact's cells usually scatter", "chemical_potentials_against_the_elements_eV": {"Al": -0.75, "P": -0.75, "Hf": -0.39, "Pd": -0.78}, "cells": [{"contact_face": "(001)", "contact_strains_percent": [2.5, -3.4], "area_angstrom2": 63.5, "formula": "Al36Hf41P43Pd18", "electron_barrier_eV": 0.36, "hole_barrier_eV": 1.9, "interface_energy_J_per_m2": 0.39, "rough_electron_barriers_at_the_semiconductors_upper_and_lower_faces_from_the_field_in_its_middle_eV": [0.31, 0.41], "k_mesh": [4, 4, 1], "largest_force_eV_per_angstrom": 0.077, "relaxation_settled": true, "thickest_mixed_layer_angstrom": 0.3, "contact_atoms": 59, "contact_atoms_over_3.6_angstrom_from_the_semiconductors": 40, "structure_from_the_learned_potential": {"lattice_angstrom": [[3.869, 5.472, 0.0], [-7.738, 5.472, 0.0], [-0.669, 3.355, 43.228]], "species": ["Pd", "Pd", "Pd", "Pd", "Pd", "Pd", "Hf", "Hf", "Hf", "Hf", "Hf", "Hf", "P", "P", "P", "P", "P", "P", "Al", "P", "Al", "Al", "Al", "Al", "Al", "P", "P", "P", "Al", "P", "Al", "P", "Al", "P", "Al", "P", "Al", "P", "Al", "P", "Al", "P", "Al", "P", "Al", "P", "Al", "P", "Al", "P", "Al", "P", "Al", "P", "Al", "P", "Al", "P", "Al", "P", "Al", "P", "Al", "P", "Al", "P", "Al", "P", "Al", "P", "P", "P", "P", "Al", "Al", "Al", "Al", "Al", "P", "P", "Al", "P", "Al", "Al", "Al", "P", "P", "P", "P", "Hf", "Hf", "P", "Hf", "P", "Hf", "Hf", "Hf", "Hf", "Hf", "Hf", "Hf", "Hf", "Pd", "Pd", "Pd", "Pd", "Pd", "Pd", "Hf", "Hf", "Hf", "Hf", "Hf", "Hf", "Hf", "Hf", "Hf", "Hf", "Hf", "Hf", "Pd", "Pd", "Pd", "Pd", "Pd", "Pd", "Hf", "Hf", "Hf", "Hf", "Hf", "Hf", "Hf", "Hf", "Hf", "Hf", "Hf", "Hf"], "cartesian_positions_angstrom": [[-3.894, 9.118, -14.757], [-1.228, 7.772, -14.719], [-3.6, 4.918, -14.39], [1.11, 6.152, -14.563], [-5.837, 6.849, -14.43], [-0.669, 2.807, -14.313], [-1.284, 5.468, -13.176], [1.751, 4.156, -13.082], [-1.939, 9.683, -12.909], [-2.782, 2.456, -12.349], [-4.196, 7.223, -12.236], [0.272, 1.358, -12.097], [-3.53, 4.8, -11.804], [-1.474, 7.461, -11.61], [-4.049, 9.769, -11.442], [-0.297, 3.811, -11.509], [1.851, 6.885, -9.921], [-5.788, 6.926, -9.838], [0.024, 5.32, -9.659], [-1.847, 6.824, -9.51], [-3.868, 5.541, -9.567], [-3.905, 11.01, -9.475], [-1.945, 2.696, -7.85], [-5.796, 8.193, -7.801], [-1.903, 8.279, -7.665], [-3.834, 4.117, -7.716], [-3.874, 9.579, -7.651], [0.003, 4.036, -7.707], [-3.859, 5.489, -5.773], [-1.919, 6.838, -5.804], [-7.747, 5.508, -5.749], [-5.793, 6.844, -5.84], [0.008, 5.454, -5.796], [-1.951, 1.378, -5.856], [-1.935, 8.208, -3.869], [-3.869, 4.104, -3.869], [1.935, 2.736, -3.869], [-3.869, 9.576, -3.869], [-1.935, 2.736, -3.869], [0.0, 4.104, -3.869], [-3.869, 5.472, -1.935], [-1.935, 6.84, -1.935], [-7.738, 5.472, -1.935], [-5.804, 6.84, -1.935], [0.0, 5.472, -1.935], [-1.935, 1.368, -1.935], [-1.935, 8.208, 0.0], [-3.869, 4.104, 0.0], [-5.804, 8.208, 0.0], [-3.869, 9.576, 0.0], [-1.935, 2.736, 0.0], [0.0, 4.104, 0.0], [-3.869, 5.472, 1.935], [-1.935, 6.84, 1.935], [-7.738, 5.472, 1.935], [-5.804, 6.84, 1.935], [0.0, 5.472, 1.935], [-1.935, 1.368, 1.935], [-1.935, 8.208, 3.869], [-3.869, 4.104, 3.869], [-5.804, 8.208, 3.869], [-3.869, 9.576, 3.869], [-1.935, 2.736, 3.869], [0.0, 4.104, 3.869], [-3.874, 5.475, 5.788], [-1.938, 6.84, 5.829], [-7.731, 5.462, 5.795], [-5.806, 6.838, 5.804], [-0.015, 5.462, 5.8], [-1.94, 1.338, 5.788], [-3.869, 4.1, 7.732], [-0.031, 4.072, 7.746], [-3.858, 9.575, 7.758], [-5.803, 8.233, 7.7], [-1.966, 2.708, 7.688], [-1.922, 8.196, 7.765], [-3.865, 5.499, 9.623], [-3.903, 10.986, 9.653], [-5.798, 6.827, 9.61], [1.86, 6.802, 9.619], [-0.005, 5.352, 9.723], [-1.902, 6.808, 9.757], [-2.089, 2.774, 11.467], [-5.604, 8.095, 11.554], [-1.97, 8.324, 11.589], [-3.905, 9.749, 11.644], [-3.928, 4.312, 11.638], [0.059, 3.861, 11.695], [1.127, 6.725, 13.213], [-1.118, 5.504, 13.402], [-6.336, 4.936, 13.849], [-5.416, 7.285, 13.783], [1.958, 4.451, 13.87], [-2.171, 7.759, 13.901], [-0.446, 1.985, 14.066], [-3.441, 3.521, 14.115], [-3.584, 6.119, 15.595], [0.928, 6.699, 15.972], [-1.025, 4.173, 15.992], [-6.079, 7.955, 16.202], [-4.143, 10.602, 16.268], [-1.655, 8.719, 16.242], [-3.239, 3.859, 17.561], [-0.754, 2.001, 17.679], [-5.583, 5.66, 17.699], [-1.423, 6.358, 17.773], [1.114, 4.637, 17.935], [-3.866, 8.059, 17.798], [-1.08, 4.135, 19.519], [-6.188, 7.771, 19.513], [-3.592, 5.934, 19.562], [0.884, 6.944, 19.414], [-4.224, 10.526, 19.459], [-1.658, 8.742, 19.491], [-3.297, 3.658, 21.555], [-0.735, 1.837, 21.5], [-5.895, 5.505, 21.552], [-1.322, 6.455, 21.526], [1.238, 4.632, 21.471], [-3.923, 8.283, 21.515], [-1.604, 8.742, 23.306], [0.928, 6.904, 23.307], [-4.29, 10.595, 23.312], [-3.6, 5.948, 23.168], [-1.031, 4.116, 23.15], [-6.261, 7.807, 23.222], [-3.235, 3.747, 25.013], [-0.742, 1.876, 25.013], [-5.836, 5.552, 24.942], [-1.344, 6.402, 24.93], [1.158, 4.592, 24.959], [-3.932, 8.254, 24.833], [-1.664, 8.718, 26.891], [0.823, 6.879, 27.002], [-4.244, 10.391, 26.962], [-3.536, 6.161, 27.027], [-1.037, 4.095, 27.164], [-6.2, 7.838, 26.929]]}, "structure_relaxed_in_r2scan": {"lattice_angstrom": [[3.869, 5.472, 0.0], [-7.738, 5.472, 0.0], [-0.736, 3.464, 43.262]], "species": ["Pd", "Pd", "Pd", "Pd", "Pd", "Pd", "Hf", "Hf", "Hf", "Hf", "Hf", "Hf", "P", "P", "P", "P", "P", "P", "Al", "P", "Al", "Al", "Al", "Al", "Al", "P", "P", "P", "Al", "P", "Al", "P", "Al", "P", "Al", "P", "Al", "P", "Al", "P", "Al", "P", "Al", "P", "Al", "P", "Al", "P", "Al", "P", "Al", "P", "Al", "P", "Al", "P", "Al", "P", "Al", "P", "Al", "P", "Al", "P", "Al", "P", "Al", "P", "Al", "P", "P", "P", "P", "Al", "Al", "Al", "Al", "Al", "P", "P", "Al", "P", "Al", "Al", "Al", "P", "P", "P", "P", "Hf", "Hf", "P", "Hf", "P", "Hf", "Hf", "Hf", "Hf", "Hf", "Hf", "Hf", "Hf", "Pd", "Pd", "Pd", "Pd", "Pd", "Pd", "Hf", "Hf", "Hf", "Hf", "Hf", "Hf", "Hf", "Hf", "Hf", "Hf", "Hf", "Hf", "Pd", "Pd", "Pd", "Pd", "Pd", "Pd", "Hf", "Hf", "Hf", "Hf", "Hf", "Hf", "Hf", "Hf", "Hf", "Hf", "Hf", "Hf"], "cartesian_positions_angstrom": [[-3.858, 8.948, -14.685], [-1.214, 7.68, -14.7], [-3.277, 4.513, -14.59], [1.227, 6.336, -14.306], [-5.82, 6.762, -14.456], [-0.729, 2.904, -14.466], [-1.219, 5.529, -13.094], [1.737, 4.165, -13.143], [-1.892, 9.751, -12.921], [-2.738, 2.562, -12.175], [-4.196, 7.334, -12.165], [0.198, 1.394, -12.192], [-3.516, 4.927, -11.917], [-1.448, 7.558, -11.592], [-4.039, 9.846, -11.506], [-0.25, 3.835, -11.482], [1.849, 6.867, -9.849], [-5.813, 6.918, -9.87], [-0.003, 5.36, -9.652], [-1.916, 6.821, -9.519], [-3.91, 5.523, -9.613], [-3.896, 11.025, -9.494], [-1.961, 2.694, -7.832], [-5.82, 8.191, -7.838], [-1.932, 8.274, -7.681], [-3.856, 4.115, -7.737], [-3.897, 9.585, -7.668], [-0.02, 4.048, -7.705], [-3.873, 5.487, -5.8], [-1.932, 6.843, -5.797], [-7.754, 5.505, -5.77], [-5.804, 6.855, -5.843], [-0.003, 5.459, -5.805], [-1.957, 1.38, -5.835], [-1.935, 8.208, -3.869], [-3.869, 4.104, -3.869], [1.935, 2.736, -3.869], [-3.869, 9.576, -3.869], [-1.935, 2.736, -3.869], [0.0, 4.104, -3.869], [-3.869, 5.472, -1.935], [-1.935, 6.84, -1.935], [-7.738, 5.472, -1.935], [-5.804, 6.84, -1.935], [0.0, 5.472, -1.935], [-1.935, 1.368, -1.935], [-1.935, 8.208, 0.0], [-3.869, 4.104, 0.0], [-5.804, 8.208, 0.0], [-3.869, 9.576, 0.0], [-1.935, 2.736, 0.0], [0.0, 4.104, 0.0], [-3.869, 5.472, 1.935], [-1.935, 6.84, 1.935], [-7.738, 5.472, 1.935], [-5.804, 6.84, 1.935], [0.0, 5.472, 1.935], [-1.935, 1.368, 1.935], [-1.935, 8.208, 3.869], [-3.869, 4.104, 3.869], [-5.804, 8.208, 3.869], [-3.869, 9.576, 3.869], [-1.935, 2.736, 3.869], [0.0, 4.104, 3.869], [-3.862, 5.48, 5.8], [-1.928, 6.852, 5.824], [-7.719, 5.472, 5.803], [-5.792, 6.851, 5.799], [-0.001, 5.471, 5.814], [-1.925, 1.356, 5.795], [-3.852, 4.114, 7.734], [0.0, 4.1, 7.756], [-3.839, 9.604, 7.757], [-5.777, 8.25, 7.708], [-1.941, 2.734, 7.712], [-1.908, 8.208, 7.777], [-3.835, 5.488, 9.658], [-3.883, 11.041, 9.655], [-5.756, 6.837, 9.595], [1.887, 6.87, 9.654], [0.05, 5.383, 9.754], [-1.873, 6.808, 9.736], [-2.052, 2.824, 11.544], [-5.563, 8.117, 11.524], [-1.959, 8.34, 11.539], [-3.858, 9.771, 11.602], [-3.944, 4.33, 11.676], [0.113, 3.893, 11.688], [1.216, 6.679, 13.237], [-1.004, 5.511, 13.488], [-6.22, 4.865, 13.807], [-5.499, 7.285, 13.772], [2.142, 4.433, 13.802], [-2.179, 7.722, 13.825], [-0.438, 2.034, 14.099], [-3.394, 3.445, 14.128], [-3.655, 6.15, 15.504], [0.975, 6.617, 15.951], [-1.092, 4.186, 16.066], [-6.057, 8.111, 16.223], [-4.046, 10.597, 16.25], [-1.62, 8.609, 16.21], [-3.26, 3.831, 17.582], [-0.693, 1.98, 17.602], [-5.543, 5.69, 17.592], [-1.459, 6.336, 17.894], [1.035, 4.586, 18.018], [-3.856, 8.062, 17.866], [-1.116, 4.077, 19.584], [-6.229, 7.714, 19.542], [-3.654, 5.892, 19.588], [0.868, 6.913, 19.479], [-4.274, 10.505, 19.485], [-1.692, 8.735, 19.532], [-3.328, 3.632, 21.602], [-0.757, 1.807, 21.559], [-5.936, 5.481, 21.589], [-1.368, 6.417, 21.508], [1.203, 4.586, 21.472], [-3.962, 8.243, 21.513], [-1.704, 8.668, 23.292], [0.872, 6.782, 23.292], [-4.35, 10.493, 23.298], [-3.629, 5.96, 23.241], [-1.027, 4.138, 23.172], [-6.227, 7.809, 23.247], [-3.27, 3.667, 24.963], [-0.766, 1.836, 25.068], [-5.92, 5.505, 24.989], [-1.354, 6.367, 24.981], [1.146, 4.552, 25.047], [-3.964, 8.226, 24.943], [-1.642, 8.69, 26.962], [0.823, 6.853, 27.005], [-4.277, 10.386, 27.024], [-3.61, 5.986, 26.889], [-1.103, 4.091, 27.191], [-6.258, 7.814, 26.989]]}}, {"contact_face": "(101)", "contact_strains_percent": [-3.1, -5.3], "area_angstrom2": 84.7, "formula": "Al52Hf38P56Pd20", "electron_barrier_eV": 0.51, "hole_barrier_eV": 1.74, "interface_energy_J_per_m2": 0.38, "rough_electron_barriers_at_the_semiconductors_upper_and_lower_faces_from_the_field_in_its_middle_eV": [0.62, 0.4], "k_mesh": [4, 4, 1], "largest_force_eV_per_angstrom": 0.036, "relaxation_settled": true, "thickest_mixed_layer_angstrom": 3.0, "contact_atoms": 58, "contact_atoms_over_3.6_angstrom_from_the_semiconductors": 26, "structure_from_the_learned_potential": {"lattice_angstrom": [[7.738, 5.472, 0.0], [-7.738, 5.472, 0.0], [0.625, -2.981, 38.43]], "species": ["Hf", "Hf", "Hf", "Hf", "Hf", "Hf", "Hf", "Hf", "Hf", "Hf", "Pd", "Pd", "Pd", "Pd", "Pd", "Hf", "Hf", "Hf", "P", "P", "Hf", "Hf", "P", "P", "P", "P", "Al", "Al", "P", "P", "Al", "Al", "Al", "Al", "Al", "Al", "P", "P", "P", "P", "Al", "P", "Al", "P", "Al", "P", "Al", "P", "Al", "P", "Al", "P", "Al", "P", "Al", "P", "Al", "P", "Al", "P", "Al", "P", "Al", "P", "Al", "P", "Al", "P", "Al", "P", "Al", "P", "Al", "P", "Al", "P", "Al", "P", "Al", "P", "Al", "P", "Al", "P", "Al", "P", "Al", "P", "Al", "P", "Al", "P", "Al", "P", "Al", "P", "P", "P", "P", "P", "Al", "Al", "Al", "Al", "Al", "Al", "Al", "P", "P", "Al", "P", "P", "P", "Al", "Al", "P", "P", "Al", "P", "Al", "Pd", "Al", "Al", "Al", "P", "Al", "Pd", "Hf", "Hf", "Hf", "P", "P", "P", "Pd", "Pd", "Pd", "Hf", "Hf", "Hf", "Hf", "Hf", "Hf", "Hf", "Hf", "Hf", "Hf", "Pd", "Pd", "Pd", "Pd", "Pd", "Hf", "Hf", "Hf", "Hf", "Hf", "Hf", "Hf", "Hf", "Hf", "Hf", "Pd", "Pd", "Pd", "Pd", "Pd"], "cartesian_positions_angstrom": [[-1.117, 1.345, -15.489], [-2.701, 6.844, -15.541], [-5.758, 6.862, -15.501], [3.475, 6.842, -15.373], [0.419, 6.845, -15.416], [3.568, 3.651, -14.392], [0.357, 3.632, -14.385], [-1.05, 9.086, -14.296], [-2.765, 3.603, -14.254], [1.953, 9.073, -13.774], [5.164, 5.776, -13.451], [-1.237, 5.801, -13.498], [1.932, 5.68, -13.399], [-4.212, 6.062, -13.347], [0.42, 0.589, -13.335], [-2.636, 7.904, -12.068], [-1.176, 2.395, -12.043], [1.965, 2.574, -12.023], [-0.109, 9.716, -11.835], [-3.74, 4.25, -11.825], [0.351, 7.266, -11.77], [3.545, 7.272, -11.771], [0.168, 4.501, -11.698], [3.723, 4.513, -11.693], [5.676, 6.887, -9.748], [-1.788, 6.892, -9.762], [-0.057, 10.95, -9.781], [-3.794, 5.489, -9.782], [-5.799, 6.814, -9.711], [1.946, 6.92, -9.631], [0.066, 5.408, -9.513], [3.819, 5.409, -9.507], [1.938, 2.632, -7.733], [-1.972, 2.719, -7.753], [-1.886, 8.186, -7.76], [1.941, 8.302, -7.724], [-0.021, 9.624, -7.794], [-3.836, 4.157, -7.795], [0.016, 4.017, -7.67], [3.866, 4.012, -7.67], [-3.848, 5.468, -5.802], [1.939, 6.866, -5.832], [-0.016, -0.005, -5.803], [-1.915, 6.838, -5.819], [0.016, 5.48, -5.777], [-1.947, 1.365, -5.817], [3.86, 5.477, -5.778], [1.937, 1.33, -5.783], [-1.935, 8.208, -3.869], [-3.869, 4.104, -3.869], [1.935, 2.736, -3.869], [0.0, 9.576, -3.869], [1.935, 8.208, -3.869], [0.0, 4.104, -3.869], [-1.935, 2.736, -3.869], [3.869, 4.104, -3.869], [-7.738, 5.472, -1.935], [-1.935, 6.84, -1.935], [3.869, 5.472, -1.935], [1.935, 1.368, -1.935], [-3.869, 5.472, -1.935], [1.935, 6.84, -1.935], [0.0, 5.472, -1.935], [-1.935, 1.368, -1.935], [1.935, 2.736, 0.0], [0.0, 9.576, 0.0], [-1.935, 2.736, 0.0], [3.869, 4.104, 0.0], [-1.935, 8.208, 0.0], [-3.869, 4.104, 0.0], [1.935, 8.208, 0.0], [0.0, 4.104, 0.0], [3.869, 5.472, 1.935], [1.935, 1.368, 1.935], [0.0, 5.472, 1.935], [-1.935, 1.368, 1.935], [-7.738, 5.472, 1.935], [-1.935, 6.84, 1.935], [-3.869, 5.472, 1.935], [1.935, 6.84, 1.935], [-1.935, 2.736, 3.869], [3.869, 4.104, 3.869], [1.935, 8.208, 3.869], [0.0, 4.104, 3.869], [1.935, 2.736, 3.869], [0.0, 9.576, 3.869], [-1.935, 8.208, 3.869], [-3.869, 4.104, 3.869], [-0.004, 5.463, 5.81], [-1.938, 1.361, 5.804], [-3.884, 5.472, 5.795], [1.935, 6.825, 5.81], [3.867, 5.46, 5.816], [-5.808, 6.85, 5.817], [0.005, 0.009, 5.78], [-1.941, 6.821, 5.786], [0.009, 9.551, 7.684], [-3.884, 4.1, 7.743], [3.861, 4.079, 7.765], [-0.01, 4.111, 7.779], [-1.931, 8.204, 7.692], [-1.948, 2.735, 7.726], [1.946, 8.184, 7.739], [1.912, 2.735, 7.758], [-0.028, 10.918, 9.596], [-3.892, 5.559, 9.6], [0.0, 5.497, 9.708], [5.767, 6.796, 9.639], [-1.934, 6.854, 9.616], [3.865, 5.346, 9.771], [-5.864, 6.851, 9.704], [1.976, 6.835, 9.739], [-0.15, 9.48, 11.48], [-2.018, 2.827, 11.444], [1.937, 8.416, 11.566], [-3.834, 4.35, 11.637], [-0.02, 4.146, 11.72], [-2.047, 8.02, 11.69], [3.79, 4.025, 11.824], [1.95, 2.489, 11.83], [3.31, 6.44, 12.23], [-0.027, 0.246, 13.013], [-0.719, 6.016, 13.336], [-3.335, 6.167, 13.318], [5.602, 6.854, 13.46], [1.609, 7.07, 13.914], [-5.71, 6.564, 13.947], [-0.252, 3.056, 14.068], [-3.798, 3.322, 14.118], [3.954, 5.07, 14.53], [-1.97, 8.844, 14.816], [2.228, 3.227, 14.998], [1.661, 9.162, 15.232], [-1.946, 5.022, 15.315], [-0.314, 10.632, 15.466], [0.971, 5.229, 15.504], [-0.4, 7.469, 16.183], [-3.61, 7.339, 16.124], [-2.093, 1.843, 16.292], [2.708, 7.229, 16.651], [0.974, 1.781, 16.685], [-3.609, 4.184, 17.504], [5.63, 4.182, 17.48], [2.567, 4.152, 17.598], [-0.581, 4.153, 17.608], [1.102, 9.696, 17.758], [0.924, 6.316, 18.459], [4.179, 6.191, 18.631], [-2.04, 6.431, 18.225], [-0.676, 0.776, 18.58], [-4.977, 6.386, 18.434], [1.011, 2.79, 19.826], [-3.582, 8.309, 19.793], [-2.102, 2.797, 19.837], [-0.524, 8.287, 19.782], [2.593, 8.256, 19.873], [-6.696, 5.237, 20.742], [-3.588, 5.273, 20.648], [5.655, 5.209, 20.825], [-0.498, 5.239, 20.725], [2.562, 5.194, 20.758], [1.127, 7.105, 22.206], [4.02, 7.057, 22.249], [-2.033, 7.224, 22.027], [-0.563, 1.713, 22.07], [-5.141, 7.211, 22.049]]}, "structure_relaxed_in_r2scan": {"lattice_angstrom": [[7.738, 5.472, 0.0], [-7.738, 5.472, 0.0], [0.64, -3.079, 38.404]], "species": ["Hf", "Hf", "Hf", "Hf", "Hf", "Hf", "Hf", "Hf", "Hf", "Hf", "Pd", "Pd", "Pd", "Pd", "Pd", "Hf", "Hf", "Hf", "P", "P", "Hf", "Hf", "P", "P", "P", "P", "Al", "Al", "P", "P", "Al", "Al", "Al", "Al", "Al", "Al", "P", "P", "P", "P", "Al", "P", "Al", "P", "Al", "P", "Al", "P", "Al", "P", "Al", "P", "Al", "P", "Al", "P", "Al", "P", "Al", "P", "Al", "P", "Al", "P", "Al", "P", "Al", "P", "Al", "P", "Al", "P", "Al", "P", "Al", "P", "Al", "P", "Al", "P", "Al", "P", "Al", "P", "Al", "P", "Al", "P", "Al", "P", "Al", "P", "Al", "P", "Al", "P", "P", "P", "P", "P", "Al", "Al", "Al", "Al", "Al", "Al", "Al", "P", "P", "Al", "P", "P", "P", "Al", "Al", "P", "P", "Al", "P", "Al", "Pd", "Al", "Al", "Al", "P", "Al", "Pd", "Hf", "Hf", "Hf", "P", "P", "P", "Pd", "Pd", "Pd", "Hf", "Hf", "Hf", "Hf", "Hf", "Hf", "Hf", "Hf", "Hf", "Hf", "Pd", "Pd", "Pd", "Pd", "Pd", "Hf", "Hf", "Hf", "Hf", "Hf", "Hf", "Hf", "Hf", "Hf", "Hf", "Pd", "Pd", "Pd", "Pd", "Pd"], "cartesian_positions_angstrom": [[-1.115, 1.388, -15.455], [-2.703, 6.885, -15.467], [-5.767, 6.897, -15.398], [3.482, 6.866, -15.37], [0.407, 6.865, -15.383], [3.554, 3.676, -14.391], [0.354, 3.67, -14.387], [-1.054, 9.11, -14.3], [-2.768, 3.631, -14.285], [1.956, 9.067, -13.811], [5.173, 5.817, -13.438], [-1.274, 5.827, -13.436], [1.954, 5.715, -13.399], [-4.2, 6.133, -13.258], [0.39, 0.649, -13.262], [-2.64, 7.965, -12.012], [-1.181, 2.455, -12.005], [1.959, 2.606, -11.988], [-0.101, 9.72, -11.858], [-3.752, 4.251, -11.86], [0.376, 7.269, -11.79], [3.529, 7.271, -11.781], [0.174, 4.544, -11.71], [3.714, 4.557, -11.704], [5.705, 6.865, -9.746], [-1.82, 6.866, -9.753], [-0.052, 10.928, -9.793], [-3.809, 5.467, -9.8], [-5.804, 6.794, -9.708], [1.942, 6.894, -9.618], [0.064, 5.402, -9.529], [3.819, 5.405, -9.522], [1.937, 2.643, -7.749], [-1.965, 2.717, -7.767], [-1.896, 8.183, -7.77], [1.939, 8.29, -7.728], [-0.019, 9.613, -7.791], [-3.844, 4.146, -7.797], [0.01, 4.022, -7.674], [3.867, 4.018, -7.673], [-3.852, 5.464, -5.818], [1.938, 6.863, -5.822], [-0.013, -0.007, -5.817], [-1.921, 6.838, -5.815], [0.012, 5.476, -5.791], [-1.944, 1.367, -5.815], [3.862, 5.475, -5.791], [1.937, 1.336, -5.786], [-1.935, 8.208, -3.869], [-3.869, 4.104, -3.869], [1.935, 2.736, -3.869], [0.0, 9.576, -3.869], [1.935, 8.208, -3.869], [0.0, 4.104, -3.869], [-1.935, 2.736, -3.869], [3.869, 4.104, -3.869], [-7.738, 5.472, -1.935], [-1.935, 6.84, -1.935], [3.869, 5.472, -1.935], [1.935, 1.368, -1.935], [-3.869, 5.472, -1.935], [1.935, 6.84, -1.935], [0.0, 5.472, -1.935], [-1.935, 1.368, -1.935], [1.935, 2.736, 0.0], [0.0, 9.576, 0.0], [-1.935, 2.736, 0.0], [3.869, 4.104, 0.0], [-1.935, 8.208, 0.0], [-3.869, 4.104, 0.0], [1.935, 8.208, 0.0], [0.0, 4.104, 0.0], [3.869, 5.472, 1.935], [1.935, 1.368, 1.935], [0.0, 5.472, 1.935], [-1.935, 1.368, 1.935], [-7.738, 5.472, 1.935], [-1.935, 6.84, 1.935], [-3.869, 5.472, 1.935], [1.935, 6.84, 1.935], [-1.935, 2.736, 3.869], [3.869, 4.104, 3.869], [1.935, 8.208, 3.869], [0.0, 4.104, 3.869], [1.935, 2.736, 3.869], [0.0, 9.576, 3.869], [-1.935, 8.208, 3.869], [-3.869, 4.104, 3.869], [-0.008, 5.471, 5.814], [-1.94, 1.372, 5.804], [-3.884, 5.479, 5.799], [1.93, 6.836, 5.809], [3.862, 5.468, 5.819], [-5.811, 6.858, 5.815], [0.002, 0.01, 5.791], [-1.944, 6.836, 5.791], [0.003, 9.566, 7.698], [-3.887, 4.116, 7.738], [3.857, 4.102, 7.763], [-0.014, 4.128, 7.777], [-1.938, 8.217, 7.715], [-1.95, 2.752, 7.731], [1.941, 8.195, 7.753], [1.912, 2.75, 7.764], [-0.03, 10.94, 9.611], [-3.893, 5.579, 9.598], [-0.006, 5.518, 9.712], [5.765, 6.817, 9.637], [-1.94, 6.881, 9.644], [3.857, 5.373, 9.771], [-5.866, 6.872, 9.705], [1.961, 6.858, 9.737], [-0.153, 9.532, 11.504], [-2.026, 2.839, 11.453], [1.917, 8.436, 11.586], [-3.838, 4.343, 11.617], [-0.031, 4.167, 11.714], [-2.045, 8.062, 11.735], [3.778, 4.055, 11.801], [1.955, 2.519, 11.83], [3.247, 6.459, 12.201], [-0.056, 0.222, 13.136], [-0.737, 5.993, 13.378], [-3.366, 6.133, 13.295], [5.597, 6.913, 13.466], [1.599, 7.025, 13.933], [-5.712, 6.624, 13.935], [-0.232, 3.062, 14.068], [-3.833, 3.323, 14.13], [3.972, 5.107, 14.522], [-1.939, 8.876, 14.835], [2.275, 3.249, 15.028], [1.592, 9.097, 15.178], [-1.969, 5.002, 15.332], [-0.286, 10.606, 15.554], [0.987, 5.196, 15.526], [-0.386, 7.458, 16.198], [-3.573, 7.36, 16.113], [-2.079, 1.884, 16.317], [2.722, 7.268, 16.64], [0.984, 1.794, 16.683], [-3.571, 4.18, 17.568], [5.649, 4.214, 17.509], [2.594, 4.167, 17.639], [-0.583, 4.149, 17.631], [1.146, 9.705, 17.776], [0.949, 6.248, 18.47], [4.165, 6.193, 18.641], [-2.024, 6.437, 18.166], [-0.632, 0.749, 18.572], [-4.96, 6.378, 18.412], [1.038, 2.781, 19.838], [-3.572, 8.264, 19.805], [-2.078, 2.755, 19.85], [-0.507, 8.255, 19.771], [2.595, 8.215, 19.894], [-6.668, 5.186, 20.759], [-3.585, 5.188, 20.68], [5.684, 5.155, 20.807], [-0.509, 5.188, 20.74], [2.575, 5.169, 20.786], [1.131, 7.118, 22.205], [4.053, 7.078, 22.209], [-2.011, 7.173, 22.036], [-0.549, 1.693, 22.052], [-5.132, 7.165, 22.051]]}}], "notes_on_the_results": {"notes": ["in cells 1 and 2 the two interfaces together are rich in the semiconductor's anions, as the search could choose among a face's endings and add atoms; a real contact with fewer to draw on could have another barrier", "in 1 of its 2 cells the two crystals have mixed, so the interface isn't abrupt: the barrier there is that of the mixed layer found, and not of the contact's own crystal and face, and the interface energy includes the heat of that reaction, as far as this thin cell and short search let it go", "the search could add or remove atoms at the chemical potentials given, as if from a reservoir, and the interface energy includes what that gained; had the two crystals been their only source, with pure elements left over, the same cells would give 1.02 J/m², or less if those elements reacted in turn"]}, "run_times": ["structure search with the learned potential PET-MAD, 3 runs (138 to 172 atoms): 538 to 714 s each on 16 vCPUs (AMD EPYC, Intel Xeon).", "r²SCAN relaxation in our DFT code, 2 runs (138 to 166 atoms): 304 to 308 s each on 16 vCPUs (AMD EPYC).", "r²SCAN single point in our DFT code (138 atoms): 1,086 s on 16 vCPUs (AMD EPYC).", "r²SCAN single point in our DFT code (166 atoms): 325 s on 16 vCPUs (AMD EPYC)."]}